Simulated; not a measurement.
{"formula": "BiScO3", "space_group": "Pnma", "property": "electronic permittivity and Born charges", "method": {"name": "HSE06 perturbation theory, with the ions held, on the structure from r²SCAN", "program": "dft", "known_error": "In our tests of HSE06 on 19 crystals without moments, the electronic permittivity was typically 2% from the measured one, and at worst 35% too low."}, "notes": ["The indices and the reflectance, at normal incidence, hold well below the gap and above the vibrations, and the polarisability is by Clausius and Mossotti's relation. A single permittivity is a mean over directions, and the single index and the reflectance follow from the mean electronic permittivity. The principal indices are listed lowest first, and the birefringence is their spread.", "Tensors have x along a and y in the plane of a and b, and a Born tensor is that of the atom at its site's listed position, with a row for each direction of the field. An element's sites are numbered in the structure's order.", "The structure's stability wasn't tested in HSE06.", "The values leave out spin–orbit coupling.", "The remaining notes are on the crystal's structure and ground state.", "With spin–orbit coupling a gap in r²SCAN is usually too narrow, so it needn't be nearer the real one than the gap without."], "caution": "Some of these results are doubtful; see the notes after them.", "values": {"electronic_permittivity": 4.92, "refractive_index": 2.22, "principal_refractive_indices": [2.167, 2.226, 2.263], "birefringence": 0.096, "reflectance_below_the_gap": 0.143, "electronic_polarisability_Å3_per_formula_unit": 9.32, "electronic_permittivity_tensor": [[5.12, 0, 0], [0, 4.96, 0], [0, 0, 4.69]], "born_charges_e": [{"site": "Bi1", "mean": 4.16, "tensor": [[4.53, 0, -0.47], [0, 4.07, 0], [-0.36, 0, 3.87]]}, {"site": "Bi2", "mean": 3.91, "tensor": [[4.41, 0, -0.28], [0, 3.94, 0], [-0.28, 0, 3.38]]}, {"site": "Bi3", "mean": 4.05, "tensor": [[4.48, 0.02, -0.39], [0.01, 4.01, -0.28], [-0.34, -0.35, 3.64]]}, {"site": "Sc1", "mean": 4.05, "tensor": [[4.03, -0.3, 0.74], [-0.84, 4.03, 0.42], [0.36, 0.86, 4.09]]}, {"site": "Sc2", "mean": 3.9, "tensor": [[4.09, -0.12, -0.02], [-0.79, 3.92, 0.02], [-0.02, 0.04, 3.7]]}, {"site": "O1", "mean": -2.71, "tensor": [[-2.76, 0, 0.43], [0, -2.9, 0], [0.04, 0, -2.46]]}, {"site": "O2", "mean": -2.63, "tensor": [[-2.81, 0, 0.52], [0, -2.8, 0], [0.1, 0, -2.29]]}, {"site": "O3", "mean": -2.7, "tensor": [[-2.88, -0.63, 0.43], [-0.63, -2.47, -0.34], [0.5, -0.03, -2.75]]}, {"site": "O4", "mean": -2.64, "tensor": [[-2.88, -0.57, -0.29], [-0.6, -2.66, 0.29], [-0.35, 0, -2.38]]}, {"site": "O5", "mean": -2.68, "tensor": [[-2.78, -0.08, 0.46], [-0.07, -2.87, -0.02], [0.05, 0.12, -2.38]]}, {"site": "O6", "mean": -2.68, "tensor": [[-2.8, -0.57, 0.44], [-0.59, -2.52, -0.34], [0.51, 0.02, -2.71]]}, {"site": "O7", "mean": -2.66, "tensor": [[-2.94, 0.63, -0.25], [0.61, -2.58, -0.26], [-0.29, -0.02, -2.46]]}]}, "structure": {"cell": {"a": 11.66, "b": 16.195, "c": 5.834}, "sites": [["Bi", "4c", 0.111, 0.25, 0.1883], ["Bi", "4c", 0.3792, 0.25, 0.8206], ["Bi", "8d", 0.1349, 0.0007, 0.321], ["Sc", "8d", 0.1212, 0.1251, 0.7542], ["Sc", "8d", 0.1285, 0.6247, 0.7509], ["O", "4c", 0.1626, 0.25, 0.8207], ["O", "4c", 0.3255, 0.25, 0.1829], ["O", "8d", 0.0092, 0.1482, 0.0369], ["O", "8d", 0.015, 0.6543, 0.4661], ["O", "8d", 0.0815, 0.5007, 0.6852], ["O", "8d", 0.233, 0.1043, 0.4671], ["O", "8d", 0.2551, 0.0927, 0.9731]], "relaxed_in": "r²SCAN", "starting_structure": "a measured one from the Crystallography Open Database"}, "ground_state": {"method": "r²SCAN", "program": "dft", "energy_above_hull_meV_per_atom": 25, "magnetic_order": "none"}, "notes_on_the_results": {"notes": ["Those differ slightly, which adds to the error of any difference between the runs, and can by itself fail a check.", "The field's k-mesh was a little too coarse. So HSE06's response is corrected by two thirds of the change that r²SCAN shows from that mesh to a converged one, since HSE06's electronic permittivity changed by about that share in our tests. Uncorrected, the mean electronic permittivity is 4.90.", "The remaining notes are on the crystal's structure and ground state.", "The ground state's band edges weren't searched for again with spin–orbit coupling, so its gap with that may be too wide.", "Without spin–orbit coupling, a wide gap in r²SCAN of an oxide of Bi is typically within about 10% of the measured edge of absorption."]}, "run_times": {"this_property": ["HSE06 single point (80 atoms, 4 k-points): 93 s on 16 vCPUs (Intel Xeon).", "HSE06 DFPT permittivity and Born charges with their ground state (80 atoms, 4 k-points): 57 min on 32 vCPUs (Intel Xeon).", "r²SCAN DFPT permittivity and Born charges with their ground state (80 atoms, 4 k-points): 8.2 min on 16 vCPUs (AMD EPYC).", "r²SCAN DFPT permittivity and Born charges with their ground state (80 atoms, 8 k-points, further k-points of its own for the field's response): 91 s on 16 vCPUs (AMD EPYC).", "Together these used 34 vCPU-hours."]}}